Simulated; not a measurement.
{"series": "XPS lines: Impurities in place of O at interface 1, in a stack of monoclinic HfO₂(010) between W(110) electrodes with 5.6 more O per nm², by the element", "what_changes": "the element. The atom with the hole differs too, as each member says", "about": "These values are gathered from the members' own records, and the series may have further members that aren't given here. A pair of members is compared in the methods that have both. The methods disagree on it if two put it in opposite orders, each by more than any stated margin, and it's otherwise too close to tell if one is within that margin. Signs are counted likewise. A percentage is null where the mean size is within the margin. Agreement between methods doesn't show that they're right.", "quantities": [{"quantity": "the change that the defect makes in an atom's Hf 4f binding energy, in eV", "methods_and_checks": ["XPS binding energies by ΔSCF in VASP 6.6.1, with plane waves to 420 eV and PAW potentials, in the meta-GGA r²SCAN, the meta-GGA LAK and the GGA PBEsol, each self-consistent. A binding energy is the total energy with one core electron taken from one atom, less the ground state's, with the atoms held. The valence electrons relax about the hole. The hole is spherical and has no spin, and the other core electrons are frozen, so there are no multiplets, spin–orbit splittings, satellites or widths. The structures were relaxed beforehand in our DFT code's r²SCAN. The runs have the one k-point (¼, ¼, 0), 0.2 eV of Gaussian smearing and no spin. The electron goes to the Fermi level, so the cell stays neutral. The hole's periodic images are removed by this study's own model of a Gaussian charge between grounded plates, with the oxide's calculated optical permittivity. The metal's electrons screen the hole, partly on its own atom, whose gain is counted in the bands within about 1 eV of the Fermi level. Holes are made only in the metal and within about 5.5 Å of it, since in so small a cell a further one and its images can pull the oxide's conduction band down to the Fermi level. The defect has the lowest form that a search found near its site, from starts that were built by rule or proposed by learned potentials. It's named as it was built, and its bonds show what it became. Only a few of the added and near atoms have a hole. Most near ones were picked for a bond to an added atom or for the largest change of their potential in our DFT code, so they aren't typical. The Fermi level sets its charge. Its own images are removed by that model too, with the static permittivity and a charge that is fitted to the far atoms' levels. Each binding energy is calculated as a difference from the same line in a gas. A shift uses no measured value. Against measurements, this study's HSE06 values (r²SCAN's at metals) were off on average by 0.32 eV (28.4%) in 55 shifts of atoms at interfaces or defects (with the right sign in 50 of the 51 of 0.3 eV or more), 0.33 eV (12.1%) in 16 shifts between layers (with the right sign in 16 of the 16 of 0.3 eV or more) and 0.42 eV (42% of a typical shift of 1 eV) in 38 lines counted from another element's or from a metal's Fermi level. Our marks are 25% with nine right signs in ten for each of the first two groups, and 0.5 eV for the third. By those, the first misses. Without GeO₂'s values, whose miss led us to change Ge's PAW file, the first group was 0.29 eV (26.6%) off, and the first misses. 49 more measured values have no calculated one. A measured peak's assignment to a bonding is itself often inferred, and some were measured on another shell, as Ga's and Ge's 3d. As a test of the frozen core, HSE06's shifts between gas molecules were set against all-electron ΔSCF in PySCF: Hf 4f was, on average over 3 shifts, 0.29 eV (21%) too large. Each value is one atom's, in one small model, and atoms of one bonding differ by a few tenths of an eV in a glass. The core is frozen but for the hole."], "members": [{"member": "C in place of O (built at O79), 1.5 Å outside the electrode's outer plane at interface 1: Hf88, bonded to the added C, with bonds to six O and one C", "note": "In PBEsol the hole on Hf88 with the defect takes much of an electron from the metal, so its line is a well-screened state's, up to about 1 eV under the poorly screened one. In r²SCAN, LAK and PBEsol the hole on Hf88 in the clean stack takes much of an electron from the metal, so its line is a well-screened state's, up to about 1 eV under the poorly screened one.", "r²SCAN": -0.55, "LAK": -0.54, "PBEsol": -0.5}, {"member": "Cl in place of O (built at O79), 2.1 Å into the monoclinic HfO₂(010) from the electrode's outer plane at interface 1: Hf87, 3.5 Å from the defect's centre, with bonds to six O", "note": "With the defect, Hf87 lies 1.6 Å from its own site in the clean stack; Cl256 lies 1.7 Å from the site of O79, on which it was put; 12 bonds beyond the defect's own atoms have formed or broken, so the changes include a rearrangement of the stack. In r²SCAN, LAK and PBEsol the hole on Hf87 with the defect takes much of an electron from the metal, so its line is a well-screened state's, up to about 1 eV under the poorly screened one. In r²SCAN, LAK and PBEsol the hole on Hf87 in the clean stack takes much of an electron from the metal, so its line is a well-screened state's, up to about 1 eV under the poorly screened one.", "r²SCAN": -0.14, "LAK": -0.13, "PBEsol": -0.11}, {"member": "H in place of O (built at O79), 1.8 Å into the monoclinic HfO₂(010) from the electrode's outer plane at interface 1: Hf87, bonded to the added H, with bonds to six O and one H", "note": "With the defect, 6 bonds beyond the defect's own atoms have formed or broken, so the changes include a rearrangement of the stack. In r²SCAN, LAK and PBEsol the hole on Hf87 with the defect takes much of an electron from the metal, so its line is a well-screened state's, up to about 1 eV under the poorly screened one. In r²SCAN, LAK and PBEsol the hole on Hf87 in the clean stack takes much of an electron from the metal, so its line is a well-screened state's, up to about 1 eV under the poorly screened one.", "r²SCAN": -0.62, "LAK": -0.65, "PBEsol": -0.55}, {"member": "N in place of O (built at O79), 1.7 Å into the monoclinic HfO₂(010) from the electrode's outer plane at interface 1: Hf87, bonded to the added N, with bonds to five O and one N", "note": "In PBEsol the hole on Hf87 with the defect takes much of an electron from the metal, so its line is a well-screened state's, up to about 1 eV under the poorly screened one. In r²SCAN, LAK and PBEsol the hole on Hf87 in the clean stack takes much of an electron from the metal, so its line is a well-screened state's, up to about 1 eV under the poorly screened one.", "r²SCAN": -0.37, "LAK": -0.37, "PBEsol": -0.33}], "agreement": {"margin": 0.1, "all methods": {"on_each_member's_sign": {"agree": 4, "disagree": 0}, "on_each_pair's_order": {"agree": 5, "disagree": 0, "too_close_to_tell": 1}}, "LAK against r²SCAN": {"on_each_member's_sign": {"agree": 4, "disagree": 0}, "on_each_pair's_order": {"agree": 5, "disagree": 0, "too_close_to_tell": 1}, "mean_difference": -0.0025, "mean_absolute_difference_as_percent_of_the_mean_size": 3.0, "mean_absolute_difference_in_changes_between_members_as_percent_of_their_mean_size": 8.0}, "PBEsol against r²SCAN": {"on_each_member's_sign": {"agree": 4, "disagree": 0}, "on_each_pair's_order": {"agree": 5, "disagree": 0, "too_close_to_tell": 1}, "mean_difference": 0.0475, "mean_absolute_difference_as_percent_of_the_mean_size": 11.3, "mean_absolute_difference_in_changes_between_members_as_percent_of_their_mean_size": 8.0}}}, {"quantity": "the change that the defect makes in an atom's O 1s binding energy, in eV", "methods_and_checks": ["XPS binding energies by ΔSCF in VASP 6.6.1, with plane waves to 420 eV and PAW potentials, in the meta-GGA r²SCAN, the meta-GGA LAK and the GGA PBEsol, each self-consistent. A binding energy is the total energy with one core electron taken from one atom, less the ground state's, with the atoms held. The valence electrons relax about the hole. The hole is spherical and has no spin, and the other core electrons are frozen, so there are no multiplets, spin–orbit splittings, satellites or widths. The structures were relaxed beforehand in our DFT code's r²SCAN. The runs have the one k-point (¼, ¼, 0), 0.2 eV of Gaussian smearing and no spin. The electron goes to the Fermi level, so the cell stays neutral. The hole's periodic images are removed by this study's own model of a Gaussian charge between grounded plates, with the oxide's calculated optical permittivity. The metal's electrons screen the hole, partly on its own atom, whose gain is counted in the bands within about 1 eV of the Fermi level. Holes are made only in the metal and within about 5.5 Å of it, since in so small a cell a further one and its images can pull the oxide's conduction band down to the Fermi level. The defect has the lowest form that a search found near its site, from starts that were built by rule or proposed by learned potentials. It's named as it was built, and its bonds show what it became. Only a few of the added and near atoms have a hole. Most near ones were picked for a bond to an added atom or for the largest change of their potential in our DFT code, so they aren't typical. The Fermi level sets its charge. Its own images are removed by that model too, with the static permittivity and a charge that is fitted to the far atoms' levels. Each binding energy is calculated as a difference from the same line in a gas, and put on an absolute scale by the measured O 1s at 539.9 eV in H₂O (as given in Huang, J. Chem. Theory Comput., 20, 7990, 2024). A shift uses no measured value. Against measurements, this study's HSE06 values (r²SCAN's at metals) were off on average by 0.32 eV (28.4%) in 55 shifts of atoms at interfaces or defects (with the right sign in 50 of the 51 of 0.3 eV or more), 0.33 eV (12.1%) in 16 shifts between layers (with the right sign in 16 of the 16 of 0.3 eV or more) and 0.42 eV (42% of a typical shift of 1 eV) in 38 lines counted from another element's or from a metal's Fermi level. Our marks are 25% with nine right signs in ten for each of the first two groups, and 0.5 eV for the third. By those, the first misses. Without GeO₂'s values, whose miss led us to change Ge's PAW file, the first group was 0.29 eV (26.6%) off, and the first misses. 49 more measured values have no calculated one. A measured peak's assignment to a bonding is itself often inferred, and some were measured on another shell, as Ga's and Ge's 3d. Of the shifts in the first two groups, O's 12 were 0.50 eV (32.1%) off. As a test of the frozen core, HSE06's shifts between gas molecules were set against all-electron ΔSCF in PySCF: O 1s was, on average over 15 shifts, 0.02 eV (1%) off. Each value is one atom's, in one small model, and atoms of one bonding differ by a few tenths of an eV in a glass. The core is frozen but for the hole."], "members": [{"member": "C in place of O (built at O79), 1.5 Å outside the electrode's outer plane at interface 1: O77, 2.9 Å from the defect's centre, with bonds to three W and one Hf", "r²SCAN": 0.11, "LAK": 0.1, "PBEsol": 0.1}, {"member": "Cl in place of O (built at O79), 2.1 Å into the monoclinic HfO₂(010) from the electrode's outer plane at interface 1: O102, 2.8 Å from the defect's centre, with bonds to three Hf", "note": "With the defect, Hf87 lies 1.6 Å from its own site in the clean stack; Cl256 lies 1.7 Å from the site of O79, on which it was put; 12 bonds beyond the defect's own atoms have formed or broken, so the changes include a rearrangement of the stack.", "r²SCAN": -0.73, "LAK": -0.72, "PBEsol": -0.7}, {"member": "H in place of O (built at O79), 1.8 Å into the monoclinic HfO₂(010) from the electrode's outer plane at interface 1: O77, 3.6 Å from the defect's centre, with bonds to two W and one Hf", "note": "With the defect, 6 bonds beyond the defect's own atoms have formed or broken, so the changes include a rearrangement of the stack.", "r²SCAN": -1.07, "LAK": -1.08, "PBEsol": -1.03}, {"member": "N in place of O (built at O79), 1.7 Å into the monoclinic HfO₂(010) from the electrode's outer plane at interface 1: O99, 3.5 Å from the defect's centre, with bonds to four Hf", "r²SCAN": -0.11, "LAK": -0.11, "PBEsol": -0.11}], "agreement": {"margin": 0.1, "all methods": {"on_each_member's_sign": {"agree": 3, "disagree": 0, "too_close_to_tell": 1}, "on_each_pair's_order": {"agree": 6, "disagree": 0}}, "LAK against r²SCAN": {"on_each_member's_sign": {"agree": 3, "disagree": 0, "too_close_to_tell": 1}, "on_each_pair's_order": {"agree": 6, "disagree": 0}, "mean_difference": -0.0025, "mean_absolute_difference_as_percent_of_the_mean_size": 1.5, "mean_absolute_difference_in_changes_between_members_as_percent_of_their_mean_size": 1.7}, "PBEsol against r²SCAN": {"on_each_member's_sign": {"agree": 3, "disagree": 0, "too_close_to_tell": 1}, "on_each_pair's_order": {"agree": 6, "disagree": 0}, "mean_difference": 0.015, "mean_absolute_difference_as_percent_of_the_mean_size": 4.0, "mean_absolute_difference_in_changes_between_members_as_percent_of_their_mean_size": 4.3}}}, {"quantity": "the change that the defect makes in an atom's W 4f binding energy, in eV", "methods_and_checks": ["XPS binding energies by ΔSCF in VASP 6.6.1, with plane waves to 420 eV and PAW potentials, in the meta-GGA r²SCAN, the meta-GGA LAK and the GGA PBEsol, each self-consistent. A binding energy is the total energy with one core electron taken from one atom, less the ground state's, with the atoms held. The valence electrons relax about the hole. The hole is spherical and has no spin, and the other core electrons are frozen, so there are no multiplets, spin–orbit splittings, satellites or widths. The structures were relaxed beforehand in our DFT code's r²SCAN. The runs have the one k-point (¼, ¼, 0), 0.2 eV of Gaussian smearing and no spin. The electron goes to the Fermi level, so the cell stays neutral. The hole's periodic images are removed by this study's own model of a Gaussian charge between grounded plates, with the oxide's calculated optical permittivity. The metal's electrons screen the hole, partly on its own atom, whose gain is counted in the bands within about 1 eV of the Fermi level. Holes are made only in the metal and within about 5.5 Å of it, since in so small a cell a further one and its images can pull the oxide's conduction band down to the Fermi level. The defect has the lowest form that a search found near its site, from starts that were built by rule or proposed by learned potentials. It's named as it was built, and its bonds show what it became. Only a few of the added and near atoms have a hole. Most near ones were picked for a bond to an added atom or for the largest change of their potential in our DFT code, so they aren't typical. The Fermi level sets its charge. Its own images are removed by that model too, with the static permittivity and a charge that is fitted to the far atoms' levels. Each binding energy is calculated as a difference from the same line in a gas, and put on an absolute scale by the measured W 4f₇/₂ at 37.92 eV in W(CO)₆ (as given in Chen, Lawrence Berkeley Laboratory preprint LBL-11443, 1980). A shift uses no measured value. Against measurements, this study's HSE06 values (r²SCAN's at metals) were off on average by 0.32 eV (28.4%) in 55 shifts of atoms at interfaces or defects (with the right sign in 50 of the 51 of 0.3 eV or more), 0.33 eV (12.1%) in 16 shifts between layers (with the right sign in 16 of the 16 of 0.3 eV or more) and 0.42 eV (42% of a typical shift of 1 eV) in 38 lines counted from another element's or from a metal's Fermi level. Our marks are 25% with nine right signs in ten for each of the first two groups, and 0.5 eV for the third. By those, the first misses. Without GeO₂'s values, whose miss led us to change Ge's PAW file, the first group was 0.29 eV (26.6%) off, and the first misses. 49 more measured values have no calculated one. A measured peak's assignment to a bonding is itself often inferred, and some were measured on another shell, as Ga's and Ge's 3d. Of the shifts in the first two groups, W's 3 were 0.08 eV (22%) off, too small. As a test of the frozen core, HSE06's shifts between gas molecules were set against all-electron ΔSCF in PySCF: W 4f was, in one shift, 0.20 eV (5%) too large. Each value is one atom's, in one small model, and atoms of one bonding differ by a few tenths of an eV in a glass. The core is frozen but for the hole."], "members": [{"member": "C in place of O (built at O79), 1.5 Å outside the electrode's outer plane at interface 1: W68, bonded to the added C, with bonds to nine W, one C and one O", "r²SCAN": -0.23, "LAK": -0.21, "PBEsol": -0.24}, {"member": "Cl in place of O (built at O79), 2.1 Å into the monoclinic HfO₂(010) from the electrode's outer plane at interface 1: W68, bonded to the added Cl, with bonds to ten W and one Cl", "note": "With the defect, Hf87 lies 1.6 Å from its own site in the clean stack; Cl256 lies 1.7 Å from the site of O79, on which it was put; 12 bonds beyond the defect's own atoms have formed or broken, so the changes include a rearrangement of the stack.", "r²SCAN": -0.47, "LAK": -0.48, "PBEsol": -0.43}, {"member": "H in place of O (built at O79), 1.8 Å into the monoclinic HfO₂(010) from the electrode's outer plane at interface 1: W68, bonded to the added H, with bonds to ten W and one H", "note": "With the defect, 6 bonds beyond the defect's own atoms have formed or broken, so the changes include a rearrangement of the stack.", "r²SCAN": -0.48, "LAK": -0.5, "PBEsol": -0.44}, {"member": "N in place of O (built at O79), 1.7 Å into the monoclinic HfO₂(010) from the electrode's outer plane at interface 1: W72, bonded to the added N, with bonds to six W, two O and one N", "r²SCAN": 0.07, "LAK": 0.09, "PBEsol": 0.05}], "agreement": {"margin": 0.1, "all methods": {"on_each_member's_sign": {"agree": 3, "disagree": 0, "too_close_to_tell": 1}, "on_each_pair's_order": {"agree": 5, "disagree": 0, "too_close_to_tell": 1}}, "LAK against r²SCAN": {"on_each_member's_sign": {"agree": 3, "disagree": 0, "too_close_to_tell": 1}, "on_each_pair's_order": {"agree": 5, "disagree": 0, "too_close_to_tell": 1}, "mean_difference": 0.0025, "mean_absolute_difference_as_percent_of_the_mean_size": 5.6, "mean_absolute_difference_in_changes_between_members_as_percent_of_their_mean_size": 7.9}, "PBEsol against r²SCAN": {"on_each_member's_sign": {"agree": 3, "disagree": 0, "too_close_to_tell": 1}, "on_each_pair's_order": {"agree": 5, "disagree": 0, "too_close_to_tell": 1}, "mean_difference": 0.0125, "mean_absolute_difference_as_percent_of_the_mean_size": 8.8, "mean_absolute_difference_in_changes_between_members_as_percent_of_their_mean_size": 12.2}}}]}